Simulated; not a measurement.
{"formula": "Ti6CoGe2", "space_group": "P-62m", "property": "magnetic ground state among collinear orders", "method": {"name": "r²SCAN", "program": "dft", "known_error": "On metals with no moment on V to Ni or in an f shell in our tests, it told rightly whether a magnet has a net moment or is an antiferromagnet in 4 of 7, gave moments to 7 of 18 that have no magnetic order, and made weak magnets' moments several times too large. Its competing phases and elements may have used any of our builds. Put on one zero, their energies agreed within 0.13 meV per atom in nine of ten, but about one magnetic run in fifty ended in another state."}, "notes": ["The moments are spins alone, and a site's is that within a sphere whose radius is about 0.4 of its atom's shortest bond.", "A label such as Ti1 counts that element's sites, in the structure's order.", "r²SCAN puts the magnetic metals Cr, Fe and Co too low in energy beside many of their compounds, so one that has been made can seem unstable, most of all where that element is among its competing phases.", "Plain r²SCAN's moments in the antiferromagnetic metals that we tested were about right where the measured ones are large, but 1 to 2 μB too high where those are about 2 μB or less. Plain r²SCAN also gives moments, small or large, to many metals that have no magnetic order."], "caution": "Some of these results are doubtful; see the notes after them.", "values": {"magnetic_order": "antiferromagnetic", "kind_of_order_is_decided_in_this_method": true, "net_moment_μB_per_formula_unit": 0.0, "site_moments_μB": {"Ti1": [0.48, -0.48, 0.37, -0.37], "Co": [0.12, -0.12]}, "list_of_orders": [{"order": "the ground state's order (spins opposed in all of the Ti1–Ti1 pairs at 3.17 Å)", "energy_meV_per_magnetic_atom": -7.0}, {"order": "no moments", "energy_meV_per_magnetic_atom": 0}]}, "structure": {"cell": {"a": 7.142, "c": 3.185}, "sites": [["Ti", "3f", 0.4028, 0, 0], ["Ti", "3g", 0.7499, 0, 0.5], ["Co", "1a", 0, 0, 0], ["Ge", "2d", "1/3", "2/3", 0.5]], "relaxed_in": "r²SCAN", "starting_structure": "a guess, made by putting other elements into a known structure and scaling its cell"}, "ground_state": {"method": "r²SCAN", "program": "dft", "energy_above_hull_meV_per_atom": 23}, "notes_on_the_results": {"notes": ["By their coarse meshes of k-points, the list's energies can be several meV off.", "Spins are opposed in all of the Ti1–Ti1 pairs at 3.18 Å and in 2/3 at 3.77 Å. DFT often gives a metal weak moments that the real one lacks, so this one's may not be real.", "This is the lowest state found from six collinear starts. The list's distances and energies, per magnetic atom, are from rougher runs with fewer k-points, on the structure relaxed from parallel spins. With the two compared states relaxed and with the full k-points, this state lies 7.2 meV per magnetic atom below the state without moments. The atoms that count as magnetic here are half of the Ti."]}}